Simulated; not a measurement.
{"formula": "Sc3MgIn4", "space_group": "I4/mmm", "property": "magnetic ground state among collinear orders", "method": {"name": "r²SCAN", "program": "dft", "known_error": "On metals with no moment on V to Ni or in an f shell in our tests, it told rightly whether a magnet has a net moment or is an antiferromagnet in 4 of 7, gave moments to 7 of 18 that have no magnetic order, and made weak magnets' moments several times too large. Its competing phases and elements may have used any of our builds. Put on one zero, their energies agreed within 0.13 meV per atom in nine of ten, but about one magnetic run in fifty ended in another state."}, "notes": ["The moments are spins alone, and a site's is that within a sphere whose radius is about 0.4 of its atom's shortest bond.", "A label such as Sc1 counts that element's sites, in the structure's order.", "The polarisation is averaged over about 0.1 eV.", "r²SCAN can give a metal moments that are too large, or that the real one lacks, and can choose the wrong order."], "caution": "Some of these results are doubtful; see the notes after them.", "structure": {"cell": {"a": 4.494, "c": 17.522}, "sites": [["Sc", "2a", 0, 0, 0], ["Sc", "4e", 0, 0, 0.2453], ["Mg", "2b", 0, 0, 0.5], ["In", "8g", 0, 0.5, 0.1241]], "relaxed_in": "r²SCAN", "starting_structure": "a calculated one from the Alexandria database"}, "values": {"magnetic_order": "ferromagnetic", "kind_of_order_is_decided_in_this_method": false, "net_moment_μB_per_formula_unit": 0.98, "magnetisation_T": 0.064, "site_moments_μB": {"Sc1": -0.03, "Sc2": 0.38}, "spin_polarisation_at_fermi_level_percent": 10, "list_of_orders": [{"order": "spins opposed in none of the Sc2–Sc2 pairs at 3.19 Å, none at 4.51 Å and all at 8.56 Å", "energy_meV_per_magnetic_atom": -0.5}, {"order": "parallel spins", "energy_meV_per_magnetic_atom": 0}, {"order": "spins opposed in 1/4 of the Sc2–Sc2 pairs at 3.19 Å, half at 4.51 Å and none at 8.56 Å", "energy_meV_per_magnetic_atom": 15.6}, {"order": "spins opposed in half of the Sc2–Sc2 pairs at 3.19 Å, all at 4.51 Å and none at 8.56 Å (0.3 μB on Sc)", "energy_meV_per_magnetic_atom": 31}]}, "ground_state": {"method": "r²SCAN", "program": "dft", "energy_above_hull_meV_per_atom": 23}, "notes_on_the_results": {"notes": ["By their coarse meshes of k-points, the list's energies can be several meV off.", "The magnetic order is undecided, since the lowest states are too close to rank with confidence. One of them has opposed spins and no net moment, and the values are for another.", "This is the lowest state found from ten collinear starts. The list's distances and energies, per magnetic atom, are from rougher runs with fewer k-points, on the structure relaxed from parallel spins. With the two compared states relaxed and with the full k-points, the best other state lies 1.3 meV per magnetic atom higher. The list leaves out further states, from +31 up. The atoms that count as magnetic here are 2/3 of the Sc."]}}